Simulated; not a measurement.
{"series": "Core levels after adsorption of AlMe2Cl on the bare (100) faces of group IV", "what_changes": "the crystal", "about": "These values are gathered from the members' own records, and the series may have further members that aren't given here. A pair of members is compared in the methods that have both. The methods disagree on it if two put it in opposite orders, each by more than any stated margin, and it's otherwise too close to tell if one is within that margin. Signs are counted likewise. A percentage is null where the mean size is within the margin. Agreement between methods doesn't show that they're right.", "quantities": [{"quantity": "Al 2p3/2 binding energy from the clean face's vacuum level, in eV", "methods_and_checks": ["Plane-wave PAW DFT in VASP 6.6.1, as the difference of total energies with and without a core hole, corrected on a surface for the hole's periodic images. Each functional takes the same structure, which r²SCAN+rVV10 in our DFT code relaxed, mostly from a learned potential's proposal. Each element's binding energies are tied to one measured line, so the functionals' agreement on their size shows little, and it's their changes between members that test them. The runs have a frozen core, and on our test molecules r²SCAN's 2p shifts of Al, Si, P and S were on average 6 to 7% larger than all-electron PySCF's, by up to 0.6 eV, and some metals' were off by as large a share or more. A small shift whose initial- and final-state parts nearly cancel can be off by a larger one. A member with unlike atoms of an element gives the sort that its note names. Unless the quantity names an element, that atom can be of another element from one member to the next, as the one that binds comes first. Outside metals each face has its own zero, its vacuum level, so a change of binding energy between faces includes that of their potentials, and spectra wouldn't show it as it stands. Members can differ in their site and coverage, and their own records have the known errors."], "members": [{"member": "bare Si(100), with buckled dimers (p(2×2))", "note": "2p3/2 of Al in AlMe2Cl, bonded to 2 C and Cl, and to Si of the surface; its own record has a doubt; its sort is unchecked against measurements", "r²SCAN": 77.99, "HSE06": 77.93, "PBEsol": 77.91}, {"member": "bare Si₀.₅Ge₀.₅(100), with buckled dimers (p(2×2))", "note": "2p3/2 of Al in AlMe2Cl, bonded to 2 C and Cl, and to Ge of the surface; its sort is unchecked against measurements", "r²SCAN": 77.96, "HSE06": 77.88, "PBEsol": 77.84}, {"member": "bare Ge(100), with buckled dimers (p(2×2))", "note": "2p3/2 of Al in AlMe2Cl, bonded to 2 C and Cl, and to Ge of the surface; its sort is unchecked against measurements", "r²SCAN": 77.68, "HSE06": 77.6, "PBEsol": 77.58}], "agreement": {"margin": 0.1, "all methods": {"on_each_member's_sign": {"agree": 3, "disagree": 0}, "on_each_pair's_order": {"agree": 2, "disagree": 0, "too_close_to_tell": 1}}, "HSE06 against r²SCAN": {"on_each_member's_sign": {"agree": 3, "disagree": 0}, "on_each_pair's_order": {"agree": 2, "disagree": 0, "too_close_to_tell": 1}, "mean_difference": -0.0733, "mean_absolute_difference_as_percent_of_the_mean_size": 0.1, "mean_absolute_difference_in_changes_between_members_as_percent_of_their_mean_size": 6.5}, "PBEsol against r²SCAN": {"on_each_member's_sign": {"agree": 3, "disagree": 0}, "on_each_pair's_order": {"agree": 2, "disagree": 0, "too_close_to_tell": 1}, "mean_difference": -0.1, "mean_absolute_difference_as_percent_of_the_mean_size": 0.1, "mean_absolute_difference_in_changes_between_members_as_percent_of_their_mean_size": 12.9}}}, {"quantity": "shift from free AlMe2Cl's Al bonded to 2 C and Cl, in eV", "methods_and_checks": ["Plane-wave PAW DFT in VASP 6.6.1, as the difference of total energies with and without a core hole, corrected on a surface for the hole's periodic images. Each functional takes the same structure, which r²SCAN+rVV10 in our DFT code relaxed, mostly from a learned potential's proposal. Each element's binding energies are tied to one measured line, so the functionals' agreement on their size shows little, and it's their changes between members that test them. The runs have a frozen core, and on our test molecules r²SCAN's 2p shifts of Al, Si, P and S were on average 6 to 7% larger than all-electron PySCF's, by up to 0.6 eV, and some metals' were off by as large a share or more. A small shift whose initial- and final-state parts nearly cancel can be off by a larger one. A member with unlike atoms of an element gives the sort that its note names. Unless the quantity names an element, that atom can be of another element from one member to the next, as the one that binds comes first. Outside metals each face has its own zero, its vacuum level, so a change of binding energy between faces includes that of their potentials, and spectra wouldn't show it as it stands. Members can differ in their site and coverage, and their own records have the known errors."], "members": [{"member": "bare Si(100), with buckled dimers (p(2×2))", "note": "2p3/2 of Al in AlMe2Cl, bonded to 2 C and Cl, and to Si of the surface; counted from free AlMe2Cl's Al bonded to 2 C and Cl; its own record has a doubt; its sort is unchecked against measurements", "r²SCAN": -2.47, "HSE06": -2.5, "PBEsol": -2.46}, {"member": "bare Si₀.₅Ge₀.₅(100), with buckled dimers (p(2×2))", "note": "2p3/2 of Al in AlMe2Cl, bonded to 2 C and Cl, and to Ge of the surface; counted from free AlMe2Cl's Al bonded to 2 C and Cl; its sort is unchecked against measurements", "r²SCAN": -2.5, "HSE06": -2.55, "PBEsol": -2.53}, {"member": "bare Ge(100), with buckled dimers (p(2×2))", "note": "2p3/2 of Al in AlMe2Cl, bonded to 2 C and Cl, and to Ge of the surface; counted from free AlMe2Cl's Al bonded to 2 C and Cl; its sort is unchecked against measurements", "r²SCAN": -2.77, "HSE06": -2.83, "PBEsol": -2.78}], "agreement": {"margin": 0.1, "all methods": {"on_each_member's_sign": {"agree": 3, "disagree": 0}, "on_each_pair's_order": {"agree": 2, "disagree": 0, "too_close_to_tell": 1}}, "HSE06 against r²SCAN": {"on_each_member's_sign": {"agree": 3, "disagree": 0}, "on_each_pair's_order": {"agree": 2, "disagree": 0, "too_close_to_tell": 1}, "mean_difference": -0.0467, "mean_absolute_difference_as_percent_of_the_mean_size": 1.8, "mean_absolute_difference_in_changes_between_members_as_percent_of_their_mean_size": 10.0}, "PBEsol against r²SCAN": {"on_each_member's_sign": {"agree": 3, "disagree": 0}, "on_each_pair's_order": {"agree": 2, "disagree": 0, "too_close_to_tell": 1}, "mean_difference": -0.01, "mean_absolute_difference_as_percent_of_the_mean_size": 0.6, "mean_absolute_difference_in_changes_between_members_as_percent_of_their_mean_size": 13.3}}}, {"quantity": "Cl 2p3/2 binding energy from the clean face's vacuum level, in eV", "methods_and_checks": ["Plane-wave PAW DFT in VASP 6.6.1, as the difference of total energies with and without a core hole, corrected on a surface for the hole's periodic images. Each functional takes the same structure, which r²SCAN+rVV10 in our DFT code relaxed, mostly from a learned potential's proposal. Each element's binding energies are tied to one measured line, so the functionals' agreement on their size shows little, and it's their changes between members that test them. The runs have a frozen core, and on our test molecules r²SCAN's 2p shifts of Al, Si, P and S were on average 6 to 7% larger than all-electron PySCF's, by up to 0.6 eV, and some metals' were off by as large a share or more. A small shift whose initial- and final-state parts nearly cancel can be off by a larger one. A member with unlike atoms of an element gives the sort that its note names. Unless the quantity names an element, that atom can be of another element from one member to the next, as the one that binds comes first. Outside metals each face has its own zero, its vacuum level, so a change of binding energy between faces includes that of their potentials, and spectra wouldn't show it as it stands. Members can differ in their site and coverage, and their own records have the known errors."], "members": [{"member": "bare Si(100), with buckled dimers (p(2×2))", "note": "2p3/2 of Cl in AlMe2Cl, bonded to Al, and to Si of the surface; its own record has a doubt; its sort is unchecked against measurements", "r²SCAN": 204.6, "HSE06": 204.54, "PBEsol": 204.52}, {"member": "bare Si₀.₅Ge₀.₅(100), with buckled dimers (p(2×2))", "note": "2p3/2 of Cl in AlMe2Cl, bonded to Al, and to Si of the surface; its sort is unchecked against measurements", "r²SCAN": 204.48, "HSE06": 204.4, "PBEsol": 204.38}, {"member": "bare Ge(100), with buckled dimers (p(2×2))", "note": "2p3/2 of Cl in AlMe2Cl, bonded to Al, and to Ge of the surface; its sort is unchecked against measurements", "r²SCAN": 203.83, "HSE06": 203.77, "PBEsol": 203.78}], "agreement": {"margin": 0.1, "all methods": {"on_each_member's_sign": {"agree": 3, "disagree": 0}, "on_each_pair's_order": {"agree": 3, "disagree": 0}}, "HSE06 against r²SCAN": {"on_each_member's_sign": {"agree": 3, "disagree": 0}, "on_each_pair's_order": {"agree": 3, "disagree": 0}, "mean_difference": -0.0667, "mean_absolute_difference_as_percent_of_the_mean_size": 0.0, "mean_absolute_difference_in_changes_between_members_as_percent_of_their_mean_size": 2.6}, "PBEsol against r²SCAN": {"on_each_member's_sign": {"agree": 3, "disagree": 0}, "on_each_pair's_order": {"agree": 3, "disagree": 0}, "mean_difference": -0.0767, "mean_absolute_difference_as_percent_of_the_mean_size": 0.0, "mean_absolute_difference_in_changes_between_members_as_percent_of_their_mean_size": 6.5}}}, {"quantity": "shift from free AlMe2Cl's Cl bonded to Al, in eV", "methods_and_checks": ["Plane-wave PAW DFT in VASP 6.6.1, as the difference of total energies with and without a core hole, corrected on a surface for the hole's periodic images. Each functional takes the same structure, which r²SCAN+rVV10 in our DFT code relaxed, mostly from a learned potential's proposal. Each element's binding energies are tied to one measured line, so the functionals' agreement on their size shows little, and it's their changes between members that test them. The runs have a frozen core, and on our test molecules r²SCAN's 2p shifts of Al, Si, P and S were on average 6 to 7% larger than all-electron PySCF's, by up to 0.6 eV, and some metals' were off by as large a share or more. A small shift whose initial- and final-state parts nearly cancel can be off by a larger one. A member with unlike atoms of an element gives the sort that its note names. Unless the quantity names an element, that atom can be of another element from one member to the next, as the one that binds comes first. Outside metals each face has its own zero, its vacuum level, so a change of binding energy between faces includes that of their potentials, and spectra wouldn't show it as it stands. Members can differ in their site and coverage, and their own records have the known errors."], "members": [{"member": "bare Si(100), with buckled dimers (p(2×2))", "note": "2p3/2 of Cl in AlMe2Cl, bonded to Al, and to Si of the surface; counted from free AlMe2Cl's Cl bonded to Al; its own record has a doubt; its sort is unchecked against measurements", "r²SCAN": -0.75, "HSE06": -0.79, "PBEsol": -0.85}, {"member": "bare Si₀.₅Ge₀.₅(100), with buckled dimers (p(2×2))", "note": "2p3/2 of Cl in AlMe2Cl, bonded to Al, and to Si of the surface; counted from free AlMe2Cl's Cl bonded to Al; its sort is unchecked against measurements", "r²SCAN": -0.87, "HSE06": -0.93, "PBEsol": -0.98}, {"member": "bare Ge(100), with buckled dimers (p(2×2))", "note": "2p3/2 of Cl in AlMe2Cl, bonded to Al, and to Ge of the surface; counted from free AlMe2Cl's Cl bonded to Al; its sort is unchecked against measurements", "r²SCAN": -1.52, "HSE06": -1.56, "PBEsol": -1.59}], "agreement": {"margin": 0.1, "all methods": {"on_each_member's_sign": {"agree": 3, "disagree": 0}, "on_each_pair's_order": {"agree": 3, "disagree": 0}}, "HSE06 against r²SCAN": {"on_each_member's_sign": {"agree": 3, "disagree": 0}, "on_each_pair's_order": {"agree": 3, "disagree": 0}, "mean_difference": -0.0467, "mean_absolute_difference_as_percent_of_the_mean_size": 4.5, "mean_absolute_difference_in_changes_between_members_as_percent_of_their_mean_size": 2.6}, "PBEsol against r²SCAN": {"on_each_member's_sign": {"agree": 3, "disagree": 0}, "on_each_pair's_order": {"agree": 3, "disagree": 0}, "mean_difference": -0.0933, "mean_absolute_difference_as_percent_of_the_mean_size": 8.9, "mean_absolute_difference_in_changes_between_members_as_percent_of_their_mean_size": 5.2}}}, {"quantity": "C 1s binding energy from the clean face's vacuum level, in eV", "methods_and_checks": ["Plane-wave PAW DFT in VASP 6.6.1, as the difference of total energies with and without a core hole, corrected on a surface for the hole's periodic images. Each functional takes the same structure, which r²SCAN+rVV10 in our DFT code relaxed, mostly from a learned potential's proposal. Each element's binding energies are tied to one measured line, so the functionals' agreement on their size shows little, and it's their changes between members that test them. The runs have a frozen core, and on our test molecules r²SCAN's 2p shifts of Al, Si, P and S were on average 6 to 7% larger than all-electron PySCF's, by up to 0.6 eV, and some metals' were off by as large a share or more. A small shift whose initial- and final-state parts nearly cancel can be off by a larger one. A member with unlike atoms of an element gives the sort that its note names. Unless the quantity names an element, that atom can be of another element from one member to the next, as the one that binds comes first. Outside metals each face has its own zero, its vacuum level, so a change of binding energy between faces includes that of their potentials, and spectra wouldn't show it as it stands. Members can differ in their site and coverage, and their own records have the known errors."], "members": [{"member": "bare Si(100), with buckled dimers (p(2×2))", "note": "1s of C in AlMe2Cl, bonded to 3 H and Al; its own record has a doubt; its sort is unchecked against measurements", "r²SCAN": 288.25, "HSE06": 288.25, "PBEsol": 288.31}, {"member": "bare Si₀.₅Ge₀.₅(100), with buckled dimers (p(2×2))", "note": "1s of C in AlMe2Cl, bonded to 3 H and Al; its sort is unchecked against measurements", "r²SCAN": 288.31, "HSE06": 288.3, "PBEsol": 288.36}, {"member": "bare Ge(100), with buckled dimers (p(2×2))", "note": "1s of C in AlMe2Cl, bonded to 3 H and Al; its sort is unchecked against measurements", "r²SCAN": 288.06, "HSE06": 288.05, "PBEsol": 288.14}], "agreement": {"margin": 0.1, "all methods": {"on_each_member's_sign": {"agree": 3, "disagree": 0}, "on_each_pair's_order": {"agree": 2, "disagree": 0, "too_close_to_tell": 1}}, "HSE06 against r²SCAN": {"on_each_member's_sign": {"agree": 3, "disagree": 0}, "on_each_pair's_order": {"agree": 2, "disagree": 0, "too_close_to_tell": 1}, "mean_difference": -0.00667, "mean_absolute_difference_as_percent_of_the_mean_size": 0.0, "mean_absolute_difference_in_changes_between_members_as_percent_of_their_mean_size": 4.0}, "PBEsol against r²SCAN": {"on_each_member's_sign": {"agree": 3, "disagree": 0}, "on_each_pair's_order": {"agree": 2, "disagree": 0, "too_close_to_tell": 1}, "mean_difference": 0.0633, "mean_absolute_difference_as_percent_of_the_mean_size": 0.0, "mean_absolute_difference_in_changes_between_members_as_percent_of_their_mean_size": 12.0}}}, {"quantity": "shift from free AlMe2Cl's C bonded to 3 H and Al, in eV", "methods_and_checks": ["Plane-wave PAW DFT in VASP 6.6.1, as the difference of total energies with and without a core hole, corrected on a surface for the hole's periodic images. Each functional takes the same structure, which r²SCAN+rVV10 in our DFT code relaxed, mostly from a learned potential's proposal. Each element's binding energies are tied to one measured line, so the functionals' agreement on their size shows little, and it's their changes between members that test them. The runs have a frozen core, and on our test molecules r²SCAN's 2p shifts of Al, Si, P and S were on average 6 to 7% larger than all-electron PySCF's, by up to 0.6 eV, and some metals' were off by as large a share or more. A small shift whose initial- and final-state parts nearly cancel can be off by a larger one. A member with unlike atoms of an element gives the sort that its note names. Unless the quantity names an element, that atom can be of another element from one member to the next, as the one that binds comes first. Outside metals each face has its own zero, its vacuum level, so a change of binding energy between faces includes that of their potentials, and spectra wouldn't show it as it stands. Members can differ in their site and coverage, and their own records have the known errors."], "members": [{"member": "bare Si(100), with buckled dimers (p(2×2))", "note": "1s of C in AlMe2Cl, bonded to 3 H and Al; counted from free AlMe2Cl's C bonded to 3 H and Al; its own record has a doubt; its sort is unchecked against measurements", "r²SCAN": -1.65, "HSE06": -1.69, "PBEsol": -1.68}, {"member": "bare Si₀.₅Ge₀.₅(100), with buckled dimers (p(2×2))", "note": "1s of C in AlMe2Cl, bonded to 3 H and Al; counted from free AlMe2Cl's C bonded to 3 H and Al; its sort is unchecked against measurements", "r²SCAN": -1.6, "HSE06": -1.65, "PBEsol": -1.63}, {"member": "bare Ge(100), with buckled dimers (p(2×2))", "note": "1s of C in AlMe2Cl, bonded to 3 H and Al; counted from free AlMe2Cl's C bonded to 3 H and Al; its sort is unchecked against measurements", "r²SCAN": -1.85, "HSE06": -1.89, "PBEsol": -1.86}], "agreement": {"margin": 0.1, "all methods": {"on_each_member's_sign": {"agree": 3, "disagree": 0}, "on_each_pair's_order": {"agree": 2, "disagree": 0, "too_close_to_tell": 1}}, "HSE06 against r²SCAN": {"on_each_member's_sign": {"agree": 3, "disagree": 0}, "on_each_pair's_order": {"agree": 2, "disagree": 0, "too_close_to_tell": 1}, "mean_difference": -0.0433, "mean_absolute_difference_as_percent_of_the_mean_size": 2.5, "mean_absolute_difference_in_changes_between_members_as_percent_of_their_mean_size": 4.0}, "PBEsol against r²SCAN": {"on_each_member's_sign": {"agree": 3, "disagree": 0}, "on_each_pair's_order": {"agree": 2, "disagree": 0, "too_close_to_tell": 1}, "mean_difference": -0.0233, "mean_absolute_difference_as_percent_of_the_mean_size": 1.4, "mean_absolute_difference_in_changes_between_members_as_percent_of_their_mean_size": 8.0}}}, {"quantity": "shift from the substrate's own line, of a surface atom that the species has changed, in eV", "methods_and_checks": ["Plane-wave PAW DFT in VASP 6.6.1, as the difference of total energies with and without a core hole, corrected on a surface for the hole's periodic images. Each functional takes the same structure, which r²SCAN+rVV10 in our DFT code relaxed, mostly from a learned potential's proposal. Each element's binding energies are tied to one measured line, so the functionals' agreement on their size shows little, and it's their changes between members that test them. The runs have a frozen core, and on our test molecules r²SCAN's 2p shifts of Al, Si, P and S were on average 6 to 7% larger than all-electron PySCF's, by up to 0.6 eV, and some metals' were off by as large a share or more. A small shift whose initial- and final-state parts nearly cancel can be off by a larger one. A member with unlike atoms of an element gives the sort that its note names. Unless the quantity names an element, that atom can be of another element from one member to the next, as the one that binds comes first. Outside metals each face has its own zero, its vacuum level, so a change of binding energy between faces includes that of their potentials, and spectra wouldn't show it as it stands. Members can differ in their site and coverage, and their own records have the known errors."], "members": [{"member": "bare Si(100), with buckled dimers (p(2×2))", "note": "2p3/2 of surface Si bonded to 3 Si, and to Cl of the species; its own record has a doubt; its sort is unchecked against measurements", "r²SCAN": 0.83, "HSE06": 0.85, "PBEsol": 0.75}, {"member": "bare Si₀.₅Ge₀.₅(100), with buckled dimers (p(2×2))", "note": "2p3/2 of surface Si bonded to Si and 2 Ge, and to Cl of the species; its sort is unchecked against measurements", "r²SCAN": 0.63, "HSE06": 0.68, "PBEsol": 0.58}, {"member": "bare Ge(100), with buckled dimers (p(2×2))", "note": "3d5/2 of surface Ge bonded to 3 Ge, and to Cl of the species; its sort is unchecked against measurements", "r²SCAN": 0.36, "HSE06": 0.42, "PBEsol": 0.31}], "agreement": {"margin": 0.1, "all methods": {"on_each_member's_sign": {"agree": 3, "disagree": 0}, "on_each_pair's_order": {"agree": 3, "disagree": 0}}, "HSE06 against r²SCAN": {"on_each_member's_sign": {"agree": 3, "disagree": 0}, "on_each_pair's_order": {"agree": 3, "disagree": 0}, "mean_difference": 0.0433, "mean_absolute_difference_as_percent_of_the_mean_size": 7.1, "mean_absolute_difference_in_changes_between_members_as_percent_of_their_mean_size": 8.5}, "PBEsol against r²SCAN": {"on_each_member's_sign": {"agree": 3, "disagree": 0}, "on_each_pair's_order": {"agree": 3, "disagree": 0}, "mean_difference": -0.06, "mean_absolute_difference_as_percent_of_the_mean_size": 9.9, "mean_absolute_difference_in_changes_between_members_as_percent_of_their_mean_size": 6.4}}}]}